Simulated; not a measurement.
{"formula": "BaPt", "space_group": "P6_3/mmc", "property": "Raman spectrum", "method": {"name": "harmonic modes at Γ, from force constants by perturbation theory in r²SCAN", "program": "The DFT code, with our own scripts for the modes and their symmetries", "known_error": "In our tests on 8 metals, half of 23 measured Raman lines were met within 2.1%, but three were 13 to 15% off."}, "notes": ["The lines' areas aren't calculated.", "The k-points can move a metal's low modes far: in our tests a denser mesh raised one by half in one metal, and made a large imaginary one real in another.", "The values leave out spin–orbit coupling."], "caution": "Some of these results are doubtful; see the notes after them.", "structure": {"cell": {"a": 5.082, "c": 5.452}, "sites": [["Ba", "2c", "1/3", "2/3", 0.25], ["Pt", "2a", 0, 0, 0]], "relaxed_in": "r²SCAN", "starting_structure": "a measured one from the Crystallography Open Database"}, "values": {"lines_allowed_by_symmetry": 1, "strongest_line_cm-1": 89, "strongest_line_percent_of_area": null, "strongest_line_efficiency_1e-9_per_cm_per_sr": null, "total_efficiency_1e-9_per_cm_per_sr": null, "lines": [{"frequency_cm-1": 89, "symmetry": "E2g", "kinetic_energy_and_motion": "Ba 100%"}], "optical_modes_by_where_symmetry_allows_them": {"Raman": "E2g", "infrared": "A2u + E1u", "neither Raman nor infrared": "B1g + B2u + E2u"}}, "ground_state": {"method": "r²SCAN", "program": "dft", "energy_above_hull_meV_per_atom": 0, "magnetic_order": "none"}, "notes_on_the_results": {"notes": ["In r²SCAN the crystal has no gap, so any laser would be in resonance.", "A separate calculation of its harmonic spectrum, by frozen waves, found no imaginary mode at its own wavevectors.", "The remaining notes are on the crystal's structure and ground state.", "Learned potentials relaxed some other structures of this formula and put them higher, and DFT didn't calculate them, so one may still be lower."]}, "run_times": {"this_property": ["r²SCAN DFPT Γ-point phonons with their ground state (4 atoms, 2,028 k-points): 3.0 min on 16 vCPUs (AMD EPYC)."]}}